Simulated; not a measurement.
{"formula": "CsIn4Cl5", "space_group": "C2/m", "property": "effective masses", "method": {"name": "r²SCAN+rVV10 without spin–orbit coupling or phonons, as the bare bands' conductivity masses, averaged over each edge's carriers at 300 K", "program": "The DFT code and BoltzTraP2 26.3.1", "known_error": "In our tests against HSE06 with spin–orbit coupling, r²SCAN's mean masses were 8% off for the electrons of 12 semiconductors and 13% off for the holes of nine, which were mostly too light."}, "notes": ["A carrier's mass is the harmonic mean over directions.", "The distance to the next band is the least at one k-point, among the states within 0.1 eV of the edge.", "Spin–orbit coupling on its heavy atoms can change the masses markedly.", "Coordinates of k are in the reciprocal axes of the conventional cell.", "The remaining notes are on the crystal's structure and ground state.", "The gap of a halide in r²SCAN+rVV10 is typically 25 to 35% too narrow, by our tests."], "structure": {"cell": {"a": 15.002, "b": 4.653, "c": 10.791, "beta": 117.89}, "sites": [["Cs", "2a", 0, 0, 0], ["In", "4i", 0.199, 0, 0.7907], ["In", "4i", 0.4001, 0, 0.5953], ["Cl", "2c", 0, 0, 0.5], ["Cl", "4i", 0.2099, 0, 0.3313], ["Cl", "4i", 0.376, 0, 0.0936]], "relaxed_in": "r²SCAN+rVV10", "starting_structure": "a calculated one from the Alexandria database"}, "values": {"electron_mass_mₑ": 0.77, "electron_masses_by_direction_mₑ": {"along b": 0.49, "at 2° from a": 0.81, "at 2° from the normal to the ab plane": 1.6}, "electron_density_of_states_mass_mₑ": 1.4, "effective_density_of_conduction_states_at_300_K_per_cm3": 4.2e+19, "conduction_bottom_at": "zone-boundary point k = (0, 0, 0.5)", "distance_to_the_next_conduction_band_eV": 0.59, "hole_mass_mₑ": 0.81, "hole_masses_by_direction_mₑ": {"along b": 0.55, "at 15° from [101]": 0.86, "at 5° from [10−1]": 1.4}, "hole_density_of_states_mass_mₑ": 1.4, "effective_density_of_valence_states_at_300_K_per_cm3": 4.2e+19, "valence_top_at": "zone-boundary point k = (0.5, 0.5, −0.5)", "distance_to_the_next_valence_band_eV": 0.48}, "ground_state": {"method": "r²SCAN+rVV10", "program": "dft", "energy_above_hull_meV_per_atom": 120, "magnetic_order": "none"}, "run_times": {"this_property": ["r²SCAN+rVV10 single point with band energies, 5 runs (10 atoms, 30 k-points): from 5 s (bands at 55 k-points) to 19 s (bands at 274 k-points) on 16 vCPUs (Intel Xeon), summing to 68 s.", "BoltzTraP2, band interpolation and Boltzmann transport (10 atoms, 4 bands, 557 irreducible k-points): 4 s on 4 vCPUs (AMD EPYC).", "Together these used 18 vCPU-minutes."]}}